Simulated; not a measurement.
{"material": "Ti₅Ge₃ on InAlAs₂(110)", "family": "semiconductors under one contact", "design": {"semiconductor": "InAlAs2", "face": "(110)", "contact": "Ti5Ge3"}, "name": "Ti₅Ge₃ on InAlAs₂(110)", "semiconductor": "InAlAs2", "semiconductor_face": "(110)", "contact": "Ti5Ge3", "contact_structure": "Mn₅Si₃ type", "contact_space_group": "P6_3/mcm", "spin": "none, so any magnetic order is left out", "terminating_element": null, "segregated_element": null, "method": "Periodic cells of alternating semiconductor and contact, each with two interfaces and its own orientation of the contact, which takes the strain. The learned potential PET-MAD chose each cell's endings and arrangement. Our DFT code then relaxed all but the semiconductor's middle in r²SCAN (PAW, 480 eV). A barrier joins r²SCAN's Fermi level to the bulk's HSE06 band edges through the electrostatic potential in that middle, with spin–orbit coupling in the valence edge. It and the interface energy are means of the cell's two interfaces. The interface energy is against the bulk semiconductor and the strained contact, whose strain energy is the learned potential's, at the chemical potentials given, which are in the middle of any range that is left free, and against the pure element for any added atoms. That with no reservoir has each cell at the potentials that favour it least, of those that the two crystals allow with the difference between the two mixed elements held as given. A relaxation has settled once its forces are under 0.12 eV/Å and the next step promises under 0.03 eV, or once they are under 0.35 eV/Å and two steps have gained under 0.03 eV.", "check_against_measurements": {"summary": "The calculated electron barriers were compared with 84 published values, for cleanly laid metals and a few silicides on 16 semiconductors, and their difference between two semiconductors under one contact was 0.42 eV off (root mean square), or 0.38 eV without two partly finished cases. Diamond, SiC, GaN and ZnO were then set aside, as their barriers had been 0.6 to 1.2 eV off in separate checks of changing the contact, and on the other eleven it was 0.30 eV off, against 0.58 eV for predicting none, with barriers that were 0.16 eV too low on average, and nearly 0.4 eV on ZnS, ZnTe and CdTe. The difference between two contacts on one III–V crystal was worse than predicting none, and so was that between two nitrides or other such compounds on Si or Ge. On Ge, counting a later comparison, six of the seven contacts that were calculated under 0.35 eV measure 0.49 to 0.60. The ordered alloys, InAs, GaSb, AlSb, AlP, BP, BAs, BeTe, CdSe, the polar faces of CdS, compound contacts on any of these but Si and Ge, hole barriers, interface energies and the effect of changing the face are unchecked.", "properties": {"electron barrier": {"bar": "missed, with an error in a change of 0.42 eV, against a bar of 0.40 and 1.50 for predicting no change, once two partly finished cases are counted", "least_change_taken_as_resolved": "0.45 eV"}}, "failed": {"a barrier's change between two contacts on one III–V crystal": "an error in a change of 0.22 eV, against a bar of 0.40 and 0.17 for predicting no change", "a barrier's change between two nitrides or other such compounds on Si or Ge": "an error in a change of 0.36 eV, against a bar of 0.40 and 0.26 for predicting no change"}}, "notes": ["arsenic's chemical potential is against its layers as r²SCAN relaxed them, which lie much further apart than in grey arsenic", "every interface is clean and at 0 K; the search lets the outer 3 to 4 Å of each crystal mix, which for a reactive metal can take up most or all of the contact, as that may be only 11 Å thick", "the search is short and can miss the lowest arrangement, and the barriers have no image lowering or band bending", "the k-mesh is shifted to leave out the zone's centre, so states at a band's very edge aren't sampled; a negative barrier means that the Fermi level lies in the band, and its size is rough", "VASP supplied the band edges' small steps from the k-mesh to the true extrema, and the spin–orbit shift", "the two mixed elements' chemical potentials differ as the energies of formation of InAs and AlAs do, or as nearly as the contact allows", "InAlAs₂ is an ordered crystal, which stands for the alloy with equal parts"], "caution": "Some of these results are doubtful; see the notes after them.", "electron_barrier_eV": 0.31, "hole_barrier_eV": 1.05, "hse06_band_gap_eV": 1.36, "interface_energy_J_per_m2": 0.74, "interface_energy_with_no_reservoir_J_per_m2": 1.65, "values_are": "means over the cells", "cells_without_a_result": 0, "barrier_standard_error_eV": 0.14, "barrier_standard_error_is": "from the 0.14 eV by which such a contact's cells usually scatter", "chemical_potentials_against_the_elements_eV": {"In": -0.37, "Al": -0.85, "As": -0.37, "Ti": -0.61, "Ge": -1.01}, "cells": [{"contact_face": "(10-10)", "contact_strains_percent": [-1.9, -4.4], "area_angstrom2": 73.6, "formula": "Al19As42Ge28In19Ti58", "electron_barrier_eV": 0.31, "hole_barrier_eV": 1.05, "interface_energy_J_per_m2": 0.74, "rough_electron_barriers_at_the_semiconductors_upper_and_lower_faces_from_the_field_in_its_middle_eV": [0.2, 0.41], "k_mesh": [4, 4, 1], "largest_force_eV_per_angstrom": 0.098, "relaxation_settled": true, "thickest_mixed_layer_angstrom": 2.3, "contact_atoms": 86, "contact_atoms_over_3.6_angstrom_from_the_semiconductors": 62, "structure_from_the_learned_potential": {"lattice_angstrom": [[4.156, 5.901, 0.0], [-8.311, 5.901, 0.0], [0.569, 1.766, 45.295]], "species": ["Ti", "Ti", "Ti", "Ge", "Ti", "Ge", "Ge", "Ge", "Ti", "Ti", "Ti", "Ti", "Ti", "As", "As", "As", "As", "In", "Al", "As", "As", "Al", "Al", "As", "In", "As", "As", "In", "In", "Al", "Al", "Al", "As", "As", "As", "As", "As", "As", "In", "In", "In", "Al", "As", "Al", "As", "Al", "As", "As", "As", "As", "In", "In", "In", "Al", "As", "Al", "As", "Al", "As", "As", "As", "As", "In", "In", "In", "Al", "As", "Al", "As", "Al", "As", "As", "As", "In", "As", "In", "In", "Al", "Al", "As", "Al", "As", "As", "As", "As", "In", "Ti", "Al", "In", "As", "In", "As", "As", "Ti", "Ti", "As", "Ti", "Ti", "Ti", "Ti", "Ti", "Ti", "Ti", "Ge", "Ge", "Ge", "Ge", "Ti", "Ti", "Ti", "Ti", "Ti", "Ti", "Ti", "Ti", "Ti", "Ti", "Ti", "Ge", "Ge", "Ge", "Ge", "Ge", "Ge", "Ge", "Ge", "Ti", "Ti", "Ti", "Ti", "Ti", "Ti", "Ti", "Ti", "Ti", "Ti", "Ge", "Ge", "Ti", "Ti", "Ge", "Ge", "Ti", "Ti", "Ti", "Ti", "Ti", "Ti", "Ti", "Ti", "Ge", "Ge", "Ge", "Ge", "Ge", "Ge", "Ge", "Ge", "Ti", "Ti", "Ti", "Ti", "Ti", "Ti", "Ti", "Ti"], "cartesian_positions_angstrom": [[-3.794, 6.594, -15.798], [0.454, 3.764, -15.763], [-3.953, 10.859, -15.74], [-2.356, 4.17, -15.727], [0.242, 7.841, -15.706], [-5.295, 4.405, -15.667], [-1.14, 1.532, -15.644], [-6.564, 7.164, -15.618], [-2.488, 8.71, -14.264], [-1.153, 5.75, -14.111], [-5.538, 8.592, -13.768], [2.164, 5.942, -13.783], [-5.965, 5.746, -13.55], [-3.563, 6.591, -13.284], [0.64, 4.041, -13.206], [-3.999, 10.442, -13.134], [-0.413, 7.929, -13.02], [-2.293, 3.481, -12.96], [0.246, 5.921, -11.51], [-6.106, 7.433, -11.443], [2.408, 7.179, -11.425], [-8.012, 5.949, -11.088], [-3.882, 6.482, -10.842], [-4.285, 4.436, -9.451], [-2.247, 8.459, -9.653], [-0.074, 4.677, -9.385], [-4.032, 10.387, -9.186], [-2.112, 3.002, -9.338], [-6.272, 9.024, -9.298], [-4.157, 5.824, -7.312], [-0.024, 5.945, -7.235], [-4.113, 11.834, -7.213], [-6.204, 7.276, -7.314], [2.094, 7.253, -7.298], [-2.093, 7.242, -7.287], [-4.156, 4.554, -5.194], [-4.156, 10.455, -5.194], [0.0, 4.554, -5.194], [-2.078, 8.852, -5.194], [2.078, 2.951, -5.194], [-2.078, 2.951, -5.194], [-4.156, 5.901, -3.117], [-2.078, 7.249, -3.117], [4.156, 5.901, -3.117], [-6.233, 7.249, -3.117], [0.0, 5.901, -3.117], [2.078, 7.249, -3.117], [-4.156, 4.554, -1.039], [-4.156, 10.455, -1.039], [0.0, 4.554, -1.039], [-2.078, 8.852, -1.039], [2.078, 2.951, -1.039], [-2.078, 2.951, -1.039], [-4.156, 5.901, 1.039], [-2.078, 7.249, 1.039], [4.156, 5.901, 1.039], [-6.233, 7.249, 1.039], [0.0, 5.901, 1.039], [2.078, 7.249, 1.039], [-4.156, 4.554, 3.117], [-4.156, 10.455, 3.117], [0.0, 4.554, 3.117], [-2.078, 8.852, 3.117], [-6.233, 8.852, 3.117], [-2.078, 2.951, 3.117], [-4.156, 5.901, 5.194], [-2.078, 7.249, 5.194], [4.156, 5.901, 5.194], [-6.233, 7.249, 5.194], [0.0, 5.901, 5.194], [2.078, 7.249, 5.194], [-4.139, 10.44, 7.225], [0.018, 4.521, 7.213], [-6.201, 8.888, 7.184], [-4.165, 4.566, 7.394], [-2.105, 2.973, 7.268], [-2.058, 8.836, 7.321], [-4.18, 11.844, 9.212], [-0.045, 5.879, 9.218], [-6.29, 7.267, 9.182], [-4.262, 5.935, 9.501], [-2.111, 7.197, 9.446], [2.048, 7.32, 9.513], [-3.982, 10.354, 11.119], [0.077, 4.438, 11.246], [-5.931, 8.582, 11.373], [2.327, 5.766, 11.664], [-1.345, 2.566, 11.758], [-1.33, 7.243, 11.952], [-4.663, 5.682, 12.011], [-3.599, 3.452, 13.027], [-7.692, 6.583, 13.683], [-3.051, 8.643, 13.762], [-1.121, 4.723, 13.771], [0.925, 3.237, 13.816], [1.162, 5.811, 13.936], [-5.359, 7.515, 13.949], [-3.202, 6.142, 14.05], [-5.916, 4.799, 14.301], [-1.555, 1.82, 14.318], [-4.835, 10.419, 14.171], [-0.717, 7.596, 14.706], [-3.39, 3.732, 16.09], [-0.576, 3.309, 16.121], [-5.922, 8.959, 16.126], [-4.773, 6.183, 16.169], [-1.778, 5.886, 16.212], [-7.523, 6.73, 16.265], [-3.172, 8.417, 16.312], [1.023, 5.478, 16.359], [-0.701, 7.498, 17.886], [-4.838, 10.478, 17.887], [-5.848, 4.638, 17.886], [-1.674, 1.711, 17.846], [-3.278, 6.074, 18.387], [0.9, 3.145, 18.367], [-5.344, 7.571, 18.375], [-1.18, 4.596, 18.404], [-3.021, 8.63, 18.855], [1.145, 5.702, 18.874], [-3.51, 3.519, 18.771], [-7.663, 6.489, 18.835], [-5.102, 5.697, 20.274], [-0.93, 2.735, 20.273], [-1.429, 6.481, 20.279], [-5.581, 9.436, 20.278], [-3.259, 10.517, 20.704], [0.899, 7.578, 20.701], [-1.176, 9.043, 20.696], [2.978, 6.092, 20.718], [-3.757, 7.599, 21.216], [0.398, 4.649, 21.219], [-2.771, 4.565, 21.188], [-6.918, 7.527, 21.212], [-5.238, 5.48, 22.9], [-1.086, 2.532, 22.902], [0.289, 8.915, 22.902], [-3.862, 11.865, 22.907], [-1.281, 6.699, 22.902], [-5.434, 9.652, 22.909], [-2.65, 9.169, 22.902], [1.497, 6.222, 22.905], [-2.77, 4.573, 24.602], [-6.923, 7.528, 24.607], [-3.759, 7.608, 24.593], [0.4, 4.658, 24.602], [-1.178, 9.046, 25.103], [2.974, 6.093, 25.1], [-3.26, 10.518, 25.105], [0.897, 7.57, 25.107], [-5.098, 5.702, 25.524], [-0.936, 2.742, 25.526], [-1.429, 6.488, 25.525], [-5.582, 9.441, 25.542], [-3.02, 8.644, 26.954], [1.146, 5.697, 26.974], [-3.507, 3.53, 26.995], [-7.668, 6.481, 26.98], [-5.344, 7.575, 27.423], [-1.179, 4.602, 27.396], [-3.269, 6.087, 27.412], [0.89, 3.137, 27.433], [-5.836, 4.65, 27.903], [-1.674, 1.714, 27.936], [-0.691, 7.521, 27.922], [-4.841, 10.471, 27.969]]}, "structure_relaxed_in_r2scan": {"lattice_angstrom": [[4.156, 5.901, 0.0], [-8.311, 5.901, 0.0], [0.577, 1.748, 45.271]], "species": ["Ti", "Ti", "Ti", "Ge", "Ti", "Ge", "Ge", "Ge", "Ti", "Ti", "Ti", "Ti", "Ti", "As", "As", "As", "As", "In", "Al", "As", "As", "Al", "Al", "As", "In", "As", "As", "In", "In", "Al", "Al", "Al", "As", "As", "As", "As", "As", "As", "In", "In", "In", "Al", "As", "Al", "As", "Al", "As", "As", "As", "As", "In", "In", "In", "Al", "As", "Al", "As", "Al", "As", "As", "As", "As", "In", "In", "In", "Al", "As", "Al", "As", "Al", "As", "As", "As", "In", "As", "In", "In", "Al", "Al", "As", "Al", "As", "As", "As", "As", "In", "Ti", "Al", "In", "As", "In", "As", "As", "Ti", "Ti", "As", "Ti", "Ti", "Ti", "Ti", "Ti", "Ti", "Ti", "Ge", "Ge", "Ge", "Ge", "Ti", "Ti", "Ti", "Ti", "Ti", "Ti", "Ti", "Ti", "Ti", "Ti", "Ti", "Ge", "Ge", "Ge", "Ge", "Ge", "Ge", "Ge", "Ge", "Ti", "Ti", "Ti", "Ti", "Ti", "Ti", "Ti", "Ti", "Ti", "Ti", "Ge", "Ge", "Ti", "Ti", "Ge", "Ge", "Ti", "Ti", "Ti", "Ti", "Ti", "Ti", "Ti", "Ti", "Ge", "Ge", "Ge", "Ge", "Ge", "Ge", "Ge", "Ge", "Ti", "Ti", "Ti", "Ti", "Ti", "Ti", "Ti", "Ti"], "cartesian_positions_angstrom": [[-3.827, 6.598, -15.788], [0.483, 3.803, -15.746], [-3.976, 10.888, -15.738], [-2.362, 4.196, -15.729], [0.229, 7.817, -15.691], [-5.301, 4.4, -15.667], [-1.154, 1.554, -15.634], [-6.566, 7.175, -15.605], [-2.512, 8.715, -14.286], [-1.128, 5.719, -14.102], [-5.544, 8.601, -13.743], [2.138, 5.987, -13.791], [-5.94, 5.745, -13.547], [-3.541, 6.587, -13.293], [0.659, 4.056, -13.202], [-4.012, 10.471, -13.163], [-0.441, 7.932, -13.018], [-2.266, 3.383, -13.062], [0.211, 5.908, -11.528], [-6.127, 7.437, -11.414], [2.389, 7.17, -11.378], [-8.025, 5.934, -11.099], [-3.885, 6.49, -10.889], [-4.279, 4.46, -9.462], [-2.238, 8.453, -9.678], [-0.062, 4.69, -9.376], [-4.033, 10.377, -9.182], [-2.104, 3.018, -9.342], [-6.274, 9.027, -9.286], [-4.145, 5.829, -7.32], [-0.021, 5.956, -7.24], [-4.12, 11.832, -7.227], [-6.202, 7.275, -7.301], [2.096, 7.266, -7.29], [-2.093, 7.251, -7.27], [-4.156, 4.554, -5.194], [-4.156, 10.455, -5.194], [0.0, 4.554, -5.194], [-2.078, 8.852, -5.194], [2.078, 2.951, -5.194], [-2.078, 2.951, -5.194], [-4.156, 5.901, -3.117], [-2.078, 7.249, -3.117], [4.156, 5.901, -3.117], [-6.233, 7.249, -3.117], [0.0, 5.901, -3.117], [2.078, 7.249, -3.117], [-4.156, 4.554, -1.039], [-4.156, 10.455, -1.039], [0.0, 4.554, -1.039], [-2.078, 8.852, -1.039], [2.078, 2.951, -1.039], [-2.078, 2.951, -1.039], [-4.156, 5.901, 1.039], [-2.078, 7.249, 1.039], [4.156, 5.901, 1.039], [-6.233, 7.249, 1.039], [0.0, 5.901, 1.039], [2.078, 7.249, 1.039], [-4.156, 4.554, 3.117], [-4.156, 10.455, 3.117], [0.0, 4.554, 3.117], [-2.078, 8.852, 3.117], [-6.233, 8.852, 3.117], [-2.078, 2.951, 3.117], [-4.156, 5.901, 5.194], [-2.078, 7.249, 5.194], [4.156, 5.901, 5.194], [-6.233, 7.249, 5.194], [0.0, 5.901, 5.194], [2.078, 7.249, 5.194], [-4.138, 10.438, 7.211], [0.012, 4.492, 7.174], [-6.194, 8.871, 7.215], [-4.162, 4.577, 7.374], [-2.113, 2.961, 7.283], [-2.052, 8.838, 7.336], [-4.212, 11.813, 9.234], [-0.034, 5.858, 9.168], [-6.304, 7.237, 9.183], [-4.242, 5.946, 9.508], [-2.08, 7.192, 9.437], [2.007, 7.306, 9.489], [-4.023, 10.375, 11.173], [0.034, 4.39, 11.162], [-5.972, 8.568, 11.386], [2.235, 5.733, 11.666], [-1.354, 2.531, 11.769], [-1.326, 7.3, 11.968], [-4.69, 5.732, 12.024], [-3.587, 3.482, 13.07], [-7.685, 6.582, 13.743], [-3.049, 8.666, 13.816], [-1.093, 4.741, 13.723], [0.941, 3.253, 13.883], [1.18, 5.82, 13.917], [-5.347, 7.517, 13.939], [-3.172, 6.148, 14.08], [-5.89, 4.83, 14.269], [-1.536, 1.818, 14.323], [-4.823, 10.43, 14.228], [-0.701, 7.615, 14.701], [-3.374, 3.762, 16.114], [-0.593, 3.318, 16.132], [-5.907, 8.968, 16.143], [-4.773, 6.176, 16.176], [-1.743, 5.9, 16.209], [-7.504, 6.757, 16.311], [-3.182, 8.394, 16.344], [1.025, 5.466, 16.345], [-0.697, 7.521, 17.913], [-4.818, 10.487, 17.904], [-5.864, 4.631, 17.889], [-1.676, 1.697, 17.857], [-3.27, 6.087, 18.382], [0.902, 3.14, 18.376], [-5.344, 7.573, 18.387], [-1.175, 4.6, 18.406], [-3.021, 8.632, 18.875], [1.149, 5.694, 18.874], [-3.505, 3.534, 18.774], [-7.66, 6.496, 18.862], [-5.103, 5.693, 20.278], [-0.931, 2.729, 20.279], [-1.429, 6.486, 20.287], [-5.58, 9.443, 20.287], [-3.26, 10.515, 20.716], [0.897, 7.579, 20.699], [-1.172, 9.044, 20.705], [2.975, 6.092, 20.728], [-3.763, 7.593, 21.214], [0.393, 4.643, 21.215], [-2.767, 4.57, 21.182], [-6.911, 7.536, 21.218], [-5.258, 5.446, 22.896], [-1.106, 2.5, 22.898], [0.305, 8.929, 22.898], [-3.85, 11.882, 22.907], [-1.263, 6.729, 22.897], [-5.416, 9.684, 22.905], [-2.664, 9.152, 22.9], [1.484, 6.207, 22.902], [-2.764, 4.578, 24.6], [-6.906, 7.531, 24.603], [-3.767, 7.6, 24.587], [0.395, 4.652, 24.602], [-1.178, 9.046, 25.09], [2.972, 6.09, 25.091], [-3.26, 10.516, 25.092], [0.896, 7.568, 25.095], [-5.097, 5.694, 25.504], [-0.935, 2.732, 25.514], [-1.427, 6.493, 25.506], [-5.581, 9.451, 25.526], [-3.022, 8.64, 26.942], [1.147, 5.692, 26.959], [-3.497, 3.532, 26.976], [-7.667, 6.483, 26.965], [-5.343, 7.573, 27.399], [-1.173, 4.606, 27.382], [-3.273, 6.084, 27.399], [0.895, 3.139, 27.433], [-5.838, 4.638, 27.88], [-1.691, 1.704, 27.936], [-0.684, 7.536, 27.901], [-4.832, 10.484, 27.973]]}}], "notes_on_the_results": {"notes": ["in cell 1 the two interfaces together are rich in the semiconductor's anions, as the search could choose among a face's endings and add atoms; a real contact with fewer to draw on could have another barrier", "in its cell the two crystals have mixed, so the interface isn't abrupt: the barrier there is that of the mixed layer found, and not of the contact's own crystal and face, and the interface energy includes the heat of that reaction, as far as this thin cell and short search let it go", "the search could add or remove atoms at the chemical potentials given, as if from a reservoir, and the interface energy includes what that gained; had the two crystals been their only source, with pure elements left over or the alloy's proportions shifted, the same cells would give 1.65 J/m², or less if those elements reacted in turn"]}, "run_times": ["structure search with the learned potential PET-MAD (166 atoms): 864 s on 16 vCPUs (Intel Xeon).", "r²SCAN relaxation in our DFT code (166 atoms): 294 s on 16 vCPUs (AMD EPYC).", "r²SCAN single point in our DFT code (166 atoms): 897 s on 60 vCPUs (Intel Xeon)."]}